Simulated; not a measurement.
{"formula": "CmIr2", "space_group": "Fd-3m", "property": "Mössbauer parameters", "of": {"nucleus": "193Ir"}, "method": {"name": "r²SCAN", "program": "dft", "known_error": "These runs use the DFT code's usual PAW data, as the ground state did."}, "notes": ["The hyperfine field rests on the calculated magnetic order, leaves out its orbital and dipolar parts, which can be as large, and isn't given as a value. It has hardly been tested at this nucleus, and may be several times off.", "Spin–orbit coupling is left out, which can move the gradients at and beside Cm and Ir. In our tests it moved some heavy elements' by next to nothing, and Bi's in Bi₂Se₃ by over half.", "The gradients are those of the magnetic state, whose order, uneven filling of the orbitals or slight distortion can give a site a gradient or an asymmetry that the structure's symmetry forbids.", "The remaining notes are on the crystal's structure and ground state.", "Nearly all the compounds of Cm from which the hull is built are copies of like elements' compounds, so a missing competing phase is likelier than usual.", "r²SCAN can choose the wrong magnetic order in a metal."], "caution": "The crystal's structure or ground state is in some doubt; see the notes after the results.", "values": {"sites": {"Ir": {"isomer_shift_mm_per_s": 1.04, "quadrupole_splitting_mm_per_s": -3.56, "Vzz_1e21_V_per_m2": -23.1, "asymmetry": 0, "Vzz_axis": "along ⟨111⟩", "contact_hyperfine_field_T": null}}}, "structure": {"origin_choice": 2, "cell": {"a": 7.591}, "sites": [["Cm", "8a", 0.125, 0.125, 0.125], ["Ir", "16d", 0.5, 0.5, 0.5]], "relaxed_in": "r²SCAN", "starting_structure": "a measured one from the Crystallography Open Database"}, "ground_state": {"method": "r²SCAN", "program": "dft", "energy_above_hull_meV_per_atom": 0, "magnetic_order": "ferromagnetic"}, "notes_on_the_results": {"notes": ["The parameters are for atoms at rest. Velocities are for the γ ray of 73 keV. The splitting has the sign of eQVzz, for the ground level's tabulated quadrupole moment Q of +751 mb (Stone, IAEA, INDC(NDS)-0833, 2021).", "At Ir the calculation gives a contact hyperfine field of −47.6 T, counted as positive along the crystal's net spin moment.", "By Löwdin's projections in the DFT code, Ir's d orbitals hold 7.94 electrons, and dxy + dx²−y² − (dxz + dyz)/2 − dz² is +0.24, with z along the axis of Vzz. These counts move charge from anions to cations, so they compare only between sites with like neighbours, and to about 0.03 electron. A positive imbalance makes Vzz more positive, but uneven p orbitals, which aren't counted, often outweigh it.", "The isomer shift is against Ir metal, from the density at the nucleus by a straight line that is fitted to the measured shifts of 7 sites. So few sites make the known error itself unsure, and five of them are complex ions, which we calculated in salts of our own choice.", "The remaining notes are on the crystal's structure and ground state.", "Spin–orbit coupling takes the ground state's density of states at the Fermi level from 0.45 to 0.65 per eV per atom. So large a change may come from a sharp peak, and is then unreliable."]}, "run_times": {"this_property": ["r²SCAN single point with electric field gradients (6 atoms, 15×15×15 k-mesh, spin-polarised): 2.3 min on 4 vCPUs (Intel Xeon).", "r²SCAN single point with electric field gradients on a coarser k-mesh as a check (6 atoms, 12×12×12 k-mesh, spin-polarised): 59 s on 4 vCPUs (Intel Xeon).", "r²SCAN single point (6 atoms, 1,024 k-points, spin-polarised): 29 s on 4 vCPUs (AMD EPYC).", "Together these used 15 vCPU-minutes."]}}